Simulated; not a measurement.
{"material": "amorphous Ga₂O₃", "defect": "interstitial Ag", "method": "These results are calculated by density functional theory, in the hybrid HSE06 unless a key names another functional. The film is modelled by 6 periodic cells, with no surface, which were chosen from 8 for a low energy and a wide gap. First the learned potential PET-MAD-S 1.6 quenched them from the melt at about 50 K/ps, with springs to keep hot anions from pairing. r²SCAN then aged each by keeping whichever of over 100 local disturbances lowered it, and r²SCAN+rVV10 relaxed it to zero stress. Plain r²SCAN then relaxed its atoms once more. Each site is a random hollow of a cell. The film only relaxes about the defect, and isn't melted or annealed with it, so an impurity that was there during growth may be bonded otherwise. The search can move the defect by a bond or more, and to another place at each charge. Our plane-wave PAW DFT code relaxed each charge at fixed volume and spin, first in r²SCAN (500 eV) from distorted starts and from the neighbouring charges' structures, and then in HSE06 (450 eV) from the best of those, and at some sites also from the bond that two holes make in the cell with nothing added, at the k-point (¼, ¼, ¼), with Γ too for the band edges. Spin–orbit coupling and zero-point motion are left out. Charged cells have Kumagai and Oba's correction, and vertical levels that of Gake et al., both in our own code, with the film's dielectric constants from perturbation theory in r²SCAN, at Γ in one to three of its cells. A carrier that is trapped away from the defect gets a point charge of its own, even in a neutral cell. Where such a neutral has one pair and no spin, the defect's point charge is shifted by the dipole of the ions' moves. With a distant carrier the correction is rough, and can be off by more than the error stated below.", "known_error": "In our tests, mostly on vacancies, H and main-group guests in oxides and nitrides, a site's thermodynamic level in HSE06 moved by 0.05 eV in VASP at the same structures (root mean square), by 0.2 in a cell four times as large, and by 0.2 with 60% more starts, which moved a mean of six sites by 0.1. Most hardly moved, and a few by 1 eV or more. Those starts moved HSE06's vertical levels by 0.4 eV, and formation energies in both HSE06 and r²SCAN by 0.2, apart from two sites in Si₃N₄. Where we compared them, HSE06's gaps of such cells lay from about 1.5 eV under measured ones (SiO₂ and AlN) to about 1 over (Nb₂O₅), so whether a level near an edge is in a real film's gap isn't settled.", "check_against_measurements": "In HSE06, eleven vertical levels in amorphous oxides were 0.9 eV from measured absorption, photoemission and detrapping energies (root mean square), which misses our bar of 0.6, though an absorption also has the attraction that these leave out. The error in a change was 1.2 eV, against 2.1 for predicting none. HSE06's thermodynamic levels in two silicate glasses failed against redox potentials in melts: under 80% of pairs were in order, and changes were worse than predicting none. A melt compensates each charge and these cells don't, and the errors follow the defect's charge, by about 1 eV for each unit.", "definitions": "A level is the Fermi level at which two relaxed charges are equal in energy, whatever barrier lies between them. A vertical level keeps the atoms of its first charge, and has no attraction between electron and hole. Each method's edges are its own highest filled and lowest empty levels of the same cell with nothing added. They can be tail states, and they and the film's own traps can lie on the miscoordinated atoms that a fast quench leaves. U is the level at which a charge gains an electron less that at which it loses one. It is given only at sites where every carrier is on or beside the defect, and the spin on the Ag changes in both steps with no bond between anions made or broken, so its mean needn't be the difference of the mean levels. A carrier counts as spread if under about half of it lies in a sphere of 15 atoms' volume. So small a cell can't hold a shallow, hydrogen-like state. A state with no unpaired electron is spin-restricted. Each method has its own state of each charge, which is the lowest that it found before any correction, except that one with a spread carrier has to be 0.7 eV lower to count, and one with a carrier trapped elsewhere 0.5 eV. Charges that weren't tried can be lower, as the film itself can trap further carriers. A bond is any contact within 0.45 Å of the covalent radii's sum that no third atom bridges at over 80°. But two cations, or two anions, that have two N or O neighbours in common count as bonded only if they share a filled orbital near the gap. Formation energies have the Fermi level at the method's own valence edge, and exchange atoms with fcc Ag. They leave out what the glass itself gained, where undoing the defect shows a gain. If the Ag held all the change, its formal valence would be the charge. An atom's spin or share is that in its Voronoi cell. Where a state lists contacts between the film's cations, two that have an N or O neighbour in common appear only if they share a filled orbital near the gap. A real bond can be missing from that list.", "charges_tried": ["+3", "+2", "+1", "0", "−1"], "site": "5 of 6", "place_angstrom": [0.0, 0.55, 7.62], "the_host_cells_atoms_by_number_of_bonds_in_r2scan": {"Ga": {"4": 17, "5": 22, "6": 3}, "O": {"2": 1, "3": 54, "4": 8}}, "structure_before_relaxing_made_from_the_r2scan_host": {"lattice_angstrom": [[10.882, 0.037, -0.084], [0.038, 10.499, -0.013], [-0.081, -0.012, 10.532]], "positions_angstrom": {"Ga1": [6.39, 2.27, 8.42], "Ga2": [7.03, 3.82, 4.78], "Ga3": [2.25, 4.35, 4.91], "Ga4": [0.13, 8.71, 8.74], "Ga5": [3.5, 2.39, 10.21], "Ga6": [4.71, 9.32, 2.86], "Ga7": [4.74, 5.57, 3.38], "Ga8": [6.81, 8.85, 5.44], "Ga9": [7.49, 9.39, 2.06], "Ga10": [9.65, 9.71, 4.56], "Ga11": [5.75, 0.45, 0.28], "Ga12": [3.3, 2.16, 6.96], "Ga13": [8.71, 1.4, 6.09], "Ga14": [9.72, 4.22, 1.78], "Ga15": [6.18, 3.78, 1.15], "Ga16": [8.01, 6.52, 3.33], "Ga17": [10.08, 4.19, 5.67], "Ga18": [5.25, 7.58, 8.38], "Ga19": [0.63, 6.13, 3.08], "Ga20": [3.73, 9.44, 6.24], "Ga21": [4.33, 2.37, 3.46], "Ga22": [3.18, 7.29, 1.44], "Ga23": [5.77, 1.2, 5.47], "Ga24": [9.52, 2.74, 8.77], "Ga25": [3.07, 5.84, 9.56], "Ga26": [6.02, 7.25, 0.77], "Ga27": [4.87, 4.76, 6.8], "Ga28": [2.9, 10.19, 8.76], "Ga29": [0.58, 1.2, -0.06], "Ga30": [8.49, 0.08, 9.2], "Ga31": [8.65, 1.69, 1.49], "Ga32": [2.4, 0.4, 1.94], "Ga33": [0.32, 1.85, 3.88], "Ga34": [8.45, 7.88, 9.49], "Ga35": [7.88, 5.08, 9.71], "Ga36": [0.38, 5.89, -0.16], "Ga37": [10.35, 8.97, 1.28], "Ga38": [7.83, 6.4, 6.58], "Ga39": [0.29, 7.05, 6.09], "Ga40": [1.63, 9.01, 3.83], "Ga41": [1.24, 3.59, 8.26], "Ga42": [2.48, 4.13, 1.76], "O43": [3.3, 8.77, 4.62], "O44": [4.2, 0.75, 2.54], "O45": [6.68, 0.57, 9.2], "O46": [1.09, 10.23, 9.18], "O47": [3.31, 4.25, 0.1], "O48": [1.93, 6.86, 0.17], "O49": [5.47, 10.03, 6.07], "O50": [6.59, 7.87, 9.62], "O51": [7.78, 3.4, 8.97], "O52": [6.71, 4.86, 6.34], "O53": [6.95, 1.89, 6.66], "O54": [4.81, 3.92, 2.36], "O55": [4.06, 1.87, 5.28], "O56": [8.02, 7.46, 4.92], "O57": [10.19, 2.4, 2.28], "O58": [9.59, 5.05, 0.06], "O59": [0.23, 2.86, 9.76], "O60": [0.67, 10.34, 1.18], "O61": [6.36, 7.61, 6.83], "O62": [7.96, 3.42, 1.56], "O63": [9.43, 1.32, -0.16], "O64": [10.18, 0.94, 4.99], "O65": [4.86, 3.08, 7.71], "O66": [0.5, 3.53, 4.64], "O67": [2.97, 9.03, 2.12], "O68": [3.84, 8.72, 7.99], "O69": [7.64, 7.46, 1.82], "O70": [0.21, 8.63, 5.06], "O71": [11.5, 7.93, 2.47], "O72": [10.33, 7.66, 10.18], "O73": [4.34, 5.92, 8.11], "O74": [3.88, 0.43, 10.1], "O75": [8.68, 3.15, 5.12], "O76": [9.2, 9.07, 8.25], "O77": [1.01, 7.71, 7.57], "O78": [4.12, 4.98, 5.07], "O79": [0.69, 4.83, 1.65], "O80": [2.37, 3.75, 6.66], "O81": [9.24, 1.18, 7.84], "O82": [6.21, 2.33, 4.04], "O83": [9.22, -0.9, 2.78], "O84": [6.7, 5.23, 3.6], "O85": [2.81, 5.82, 2.65], "O86": [6.5, 5.37, 0.25], "O87": [10.45, 3.56, 7.34], "O88": [1.27, 6.02, 4.84], "O89": [5.7, 9.27, 1.15], "O90": [4.94, 7.18, 2.47], "O91": [2.6, 3.2, 3.38], "O92": [2.5, 2.25, 8.68], "O93": [1.51, 0.41, 3.61], "O94": [8.66, 9.34, 0.27], "O95": [6.35, 9.35, 3.68], "O96": [9.68, 5.94, 6.08], "O97": [2.8, 0.35, 7.02], "O98": [7.14, 0.73, 1.64], "O99": [4.34, 7.11, -0.1], "O100": [8.36, 6.29, 8.43], "O101": [9.62, 5.59, 3.08], "O102": [5.41, 2.44, 10.53], "O103": [2.17, 1.97, 0.94], "O104": [1.34, 5.28, 8.9], "O105": [8.18, 10.11, 5.59], "Ag106": [0.0, 0.55, 7.62]}}, "gap_in_hse06_ev": 3.75, "gap_in_r2scan_ev": 2.52, "levels": [{"charges": "+3/+2", "above_valence_edge_in_hse06_ev": 1.12, "below_conduction_edge_in_hse06_ev": 2.63, "above_valence_edge_in_r2scan_ev": -0.41, "notes_on_hse06": ["Here a carrier lies mainly on the film's atoms beyond the defect's first neighbours at charge +3, in a trap that the film has anyway or that the defect made."]}, {"charges": "+2/+1", "above_valence_edge_in_hse06_ev": 0.86, "below_conduction_edge_in_hse06_ev": 2.9, "above_valence_edge_in_r2scan_ev": 0.34}, {"charges": "+1/0", "above_valence_edge_in_hse06_ev": null, "below_conduction_edge_in_hse06_ev": null, "notes_on_hse06": ["Here there is no value, as a carrier is spread over the cell at charge 0."]}, {"charges": "0/−1", "above_valence_edge_in_hse06_ev": null, "below_conduction_edge_in_hse06_ev": null, "notes_on_hse06": ["Here there is no value, as a carrier is spread over the cell at charge 0 and −1."]}, {"charges": "+3/+1", "above_valence_edge_in_hse06_ev": 0.99, "below_conduction_edge_in_hse06_ev": 2.76, "above_valence_edge_in_r2scan_ev": -0.03, "notes_on_hse06": ["Here a carrier lies mainly on the film's atoms beyond the defect's first neighbours at charge +3, in a trap that the film has anyway or that the defect made."]}], "vertical_levels": [{"from_charge": "+2", "to_charge": "+1", "above_valence_edge_in_hse06_ev": 2.15, "below_conduction_edge_in_hse06_ev": 1.6}, {"from_charge": "+1", "to_charge": "+2", "above_valence_edge_in_hse06_ev": -0.53, "below_conduction_edge_in_hse06_ev": 4.28, "notes_on_hse06": ["Here it lies within the valence band."]}], "states_in_hse06": [{"charge": "+3", "unpaired_electrons": 0, "carriers": "some trapped elsewhere in the film", "lowest_of_the_charges_tried_at_fermi_levels": "below 0.99 eV", "formation_energy_in_r2scan_ev": -1.11, "correction_included_in_hse06_ev": 2.19, "bonds_of_the_added_Ag": "O at 2.22, O at 2.26, O at 2.48, O at 2.56 Å", "new_bonds_between_anions": ["O48–O71 at 1.45 Å"], "trapped_pairs": [{"what": "two holes, in a new bond", "mainly_on": [{"atom": "O48", "from_the_added_atom_angstrom": 6.1, "bonds": "O at 1.45, Ga at 1.93, Ga at 2.00 Å"}, {"atom": "O71", "from_the_added_atom_angstrom": 5.9, "bonds": "O at 1.45, Ga at 1.96, Ga at 2.01 Å"}]}], "other_minima": [{"uncorrected_energy_over_this_in_hse06_ev": 0.53, "unpaired_electrons": 2}, {"uncorrected_energy_over_this_in_hse06_ev": 0.86, "unpaired_electrons": 0, "carriers": "on or beside the defect"}], "unpaired_electrons_tried_in_either_method": [0, 2], "starts": {"HSE06": 3, "r²SCAN": 21}, "largest_force_ev_per_angstrom": 0.053, "relaxed_positions_of_atoms_that_moved_over_0.15_angstrom": {"Ga4": [0.03, 8.72, 8.61], "Ga10": [9.7, 9.75, 4.4], "Ga18": [5.35, 7.58, 8.25], "Ga19": [0.61, 5.93, 3.1], "Ga20": [3.92, 9.51, 6.38], "Ga22": [3.17, 7.22, 1.69], "Ga25": [3.35, 5.64, 9.57], "Ga28": [2.92, 10.07, 8.88], "Ga37": [10.27, 9.04, 1.09], "Ga39": [0.29, 7.1, 5.95], "Ga40": [1.86, 9.24, 4.04], "Ga41": [1.27, 3.76, 8.36], "O43": [3.48, 8.9, 4.76], "O48": [1.4, 7.24, 0.93], "O49": [5.63, 10.07, 6.16], "O67": [2.87, 8.98, 2.36], "O70": [0.26, 8.56, 4.67], "O71": [11.39, 7.6, 1.94], "O72": [10.3, 7.66, 9.96], "O73": [4.5, 5.89, 8.14], "O74": [3.81, 0.38, 10.23], "O77": [0.99, 7.97, 7.32], "O87": [10.49, 3.73, 7.42], "O97": [2.94, 0.38, 7.19], "O99": [4.01, 7.06, 0.05], "O104": [1.5, 5.46, 9.17], "O105": [8.28, 10.15, 5.48], "Ag106": [0.71, 0.57, 6.82]}}, {"charge": "+2", "unpaired_electrons": 1, "carriers": "on or beside the defect", "formation_energy_in_r2scan_ev": -1.52, "correction_included_in_hse06_ev": 1.29, "bonds_of_the_added_Ag": "O at 2.10, O at 2.22, O at 2.22, O at 2.25 Å", "atoms_with_most_spin": [{"atom": "Ag106", "spin": 0.46}, {"atom": "O46", "spin": 0.23, "from_the_added_atom_angstrom": 2.1, "bonds": "Ga at 1.85, Ga at 1.86, Ag at 2.10 Å"}, {"atom": "O81", "spin": 0.1, "from_the_added_atom_angstrom": 2.2, "bonds": "Ga at 1.89, Ga at 1.90, Ga at 1.99, Ag at 2.25 Å"}], "other_minima": [{"uncorrected_energy_over_this_in_hse06_ev": 2.52, "unpaired_electrons": 1, "carriers": "some spread over the cell"}], "unpaired_electrons_tried_in_either_method": [1], "starts": {"HSE06": 2, "r²SCAN": 14}, "largest_force_ev_per_angstrom": 0.05, "relaxed_positions_of_atoms_that_moved_over_0.15_angstrom": {"Ga4": [0.13, 8.46, 8.78], "Ga29": [0.36, 1.62, 0.52], "Ga32": [2.48, 0.36, 1.81], "O46": [1.08, 10.05, 8.96], "O57": [10.3, 2.33, 2.13], "O60": [0.76, 10.36, 0.96], "O64": [10.36, 0.96, 5.14], "O74": [3.78, 0.42, 10.21], "O83": [9.26, -0.73, 2.74], "O93": [1.47, 0.39, 3.46], "O103": [2.19, 2.09, 1.05], "Ag106": [0.48, 0.4, 7.13]}}, {"charge": "+1", "unpaired_electrons": 0, "carriers": "on or beside the defect", "lowest_of_the_charges_tried_at_fermi_levels": "above 0.99 eV", "formation_energy_in_r2scan_ev": -1.18, "correction_included_in_hse06_ev": 0.47, "bonds_of_the_added_Ag": "O at 2.26, O at 2.28, O at 2.53, O at 2.54 Å", "unpaired_electrons_tried_in_either_method": [0, 2], "starts": {"HSE06": 2, "r²SCAN": 14}, "largest_force_ev_per_angstrom": 0.036, "relaxed_positions_of_atoms_that_moved_over_0.15_angstrom": {"Ga6": [4.77, 9.41, 2.72], "Ga10": [9.48, 9.59, 4.55], "O43": [3.06, 8.59, 4.8], "O49": [5.36, 9.99, 5.95], "Ag106": [0.58, 0.41, 6.81]}}, {"charge": "0", "unpaired_electrons": 1, "carriers": "some spread over the cell", "bonds_of_the_added_Ag": "O at 2.27, O at 2.28, O at 2.53, O at 2.54 Å", "atoms_with_most_spin": [{"atom": "Ag106", "spin": 0.03}], "other_minima": [{"uncorrected_energy_over_this_in_hse06_ev": 0.29, "unpaired_electrons": 1}], "unpaired_electrons_tried_in_either_method": [1], "starts": {"HSE06": 3, "r²SCAN": 12}, "largest_force_ev_per_angstrom": 0.024, "relaxed_positions_of_atoms_that_moved_over_0.15_angstrom": {"O43": [3.18, 8.69, 4.7], "Ag106": [0.59, 0.4, 6.81]}}, {"charge": "−1", "unpaired_electrons": 0, "carriers": "some spread over the cell", "bonds_of_the_added_Ag": "O at 2.28, O at 2.29, O at 2.52 Å", "unpaired_electrons_tried_in_either_method": [0], "starts": {"HSE06": 2, "r²SCAN": 12}, "largest_force_ev_per_angstrom": 0.023, "relaxed_positions_of_atoms_that_moved_over_0.15_angstrom": {"Ag106": [0.6, 0.37, 6.82]}}]}